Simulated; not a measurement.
{"formula": "Ni2Ta9S6", "space_group": "P-62m", "property": "optical response and colour of a metal", "method": {"name": "r²SCAN", "program": "dft", "known_error": "In our tests on 21 metals, its reflectance near 633 nm missed the measured one by 4 percentage points in the median, but by 19 to 28 in copper, TiN and AuAl₂, and in an earlier test by 38 in VN."}, "notes": ["The spectrum is that of independent particles, without local fields or spin–orbit coupling. The free electrons' damping isn't calculated, but taken as 0.1 eV. The transitions between bands are smeared by 0.1 eV, and their lifetimes, which would smooth peaks and dips, are left out.", "A reflectance is a flat surface's at normal incidence, and the colour is that of its mirror reflection in daylight. They and ε are means over polarisations. The film is free-standing and has that mean ε, and the sunlight is AM1.5G. The sphere is far smaller than the wavelength, and a value for a range is a mean over photon energy.", "The lowest plasmon is taken as the first energy at which ε₁ rises through zero with an ε₂ under 2, or under 5 if that zero is sharp. The strongest peak of energy loss can lie far higher. Over 8 eV ε₁ often grazes zero, so the plasmon can be many eV wide, and another zero could have counted. Its energy hasn't been tested against measurement."], "structure": {"cell": {"a": 10.145, "c": 3.387}, "sites": [["Ni", "2c", "1/3", "2/3", 0], ["Ta", "3f", 0.4538, 0, 0], ["Ta", "6k", 0.199, 0.737, 0.5], ["S", "3f", 0.7037, 0, 0], ["S", "3g", 0.2712, 0, 0.5]], "relaxed_in": "r²SCAN", "starting_structure": "a calculated one from the Materials Project"}, "values": {"unscreened_plasma_energy_of_free_electrons_eV": 1.41, "least_unscreened_plasma_energy_over_polarisations_eV": 0.76, "polarisation_of_plasmon_and_onset": "along c", "lowest_plasmon_eV": 21.38, "interband_onset_eV": null, "reflectance_percent": {"450 nm": 43, "550 nm": 44, "633 nm": 52, "650 nm": 53}, "permittivity_at_633_nm": {"ε1": 2.2, "ε2": 20}, "interband_ε2": {"0.5 eV": 40, "0.75 eV": 27, "1 eV": 23, "1.25 eV": 24, "1.5 eV": 22, "2 eV": 19, "3 eV": 12, "5 eV": 9.9}, "colour_CIELAB": {"L*": 73, "a*": 4, "b*": 3, "C*": 5}, "sunlight_absorbed_by_an_opaque_piece_percent": 50, "daylight_through_a_10_nm_film_percent": 29, "width_of_hyperbolic_range_eV": 0.0, "absorption_of_a_small_sphere_in_water_um2_per_um3": {"400 to 700 nm": 14, "700 to 1350 nm": 4.3}, "mean_interband_ε2_from_800_to_2500_nm": 26}, "ground_state": {"method": "r²SCAN", "program": "dft", "energy_above_hull_meV_per_atom": 0, "magnetic_order": "none"}, "notes_on_the_results": {"notes": ["The free electrons' plasma energy is 1.41 eV (0.8 across c and 2.2 along c). The plasmon is given for light polarised along c, where the crystal conducts best. That polarisation's ε₁ first rises through zero at 0.61 eV, but with an ε₂ of 35 that is too damped to count as a plasmon. The lowest zero that is sharp, or has little loss, is the plasmon at 21.38 eV.", "For light polarised along c, the ε₂ of the transitions between bands is already over 1 at 0.3 eV, the lowest energy that is looked at, so no onset is given. A clear window, in which it stays under 1 just above the plasmon, is looked for only where the plasmon lies under 5 eV.", "The absorption of a small sphere of it in water has no strong, clear peak between 0.5 and 5 eV, but rises to 42 μm² per μm³ by 5 eV. The sphere's plasmon needs ε₁ near −3.5 and a small ε₂.", "From 6.47 eV to 8 eV, the highest that is looked at, ε₁ is negative for one polarisation and positive for another, and that is the widest of several such stretches. But to count as hyperbolic it has to be larger in size than ε₂ in both, and no such range is 0.05 eV wide. Within that stretch it comes nearest at 7.68 eV, where ε is 0.71 + 7.0i across c and −0.73 + 7.0i along c."]}, "run_times": {"this_property": ["r²SCAN single point with independent-particle optics (17 atoms, 325 k-points, 144 empty bands): 51 min on 16 vCPUs (AMD EPYC)."]}}